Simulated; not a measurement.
{"formula": "BaRhPdSn2", "space_group": "I-4m2", "property": "electric field gradients and quadrupole couplings", "method": {"name": "r²SCAN", "program": "our DFT code", "known_error": "In our tests on 74 crystals, 83 quadrupole couplings of various elements lay typically 10% from the measured ones, and within 25% four times in five, though small ones can be far off."}, "notes": ["The gradients are for atoms at rest. Vzz is the tensor's principal value of largest size. A coupling is the size of eQVzz/h, for the isotope's tabulated quadrupole moment Q (Stone, IAEA, INDC(NDS)-0833, 2021).", "Spin–orbit coupling is left out, which can move the gradients at and beside Sn. In our tests it moved some heavy elements' by next to nothing, and Bi's in Bi₂Se₃ by over half.", "The gradient at Pd is what is left of large parts that cancel. In our repeats of gradients over 0.3 × 10²¹ V/m² that passed our other checks, our DFT code's and VASP's sizes differed by over a quarter at 3 of 36 sites of Pd and 12 of 55 of Pt."], "caution": "Some of these results are doubtful; see the notes after them.", "values": {"sites": {"Ba": {"Vzz_1e21_V_per_m2": -7.96, "asymmetry": 0.0, "Vzz_axis": "along c", "isotope": "137Ba", "quadrupole_coupling_size_MHz": 45.4, "highest_NQR_line_MHz": 22.7}, "Rh": {"Vzz_1e21_V_per_m2": -1.02, "asymmetry": 0.0}, "Pd": {"Vzz_1e21_V_per_m2": 3.25, "asymmetry": 0.0, "isotope": "105Pd", "quadrupole_coupling_size_MHz": 51.9, "highest_NQR_line_MHz": 15.6}, "Sn": {"Vzz_1e21_V_per_m2": 11.4, "asymmetry": 0.64}}}, "structure": {"cell": {"a": 4.687, "c": 11.39}, "sites": [["Ba", "2a", 0, 0, 0], ["Rh", "2c", 0, 0.5, 0.25], ["Pd", "2d", 0, 0.5, 0.75], ["Sn", "4e", 0, 0, 0.3564]], "relaxed_in": "r²SCAN", "starting_structure": "a calculated one from the Alexandria database"}, "ground_state": {"method": "r²SCAN", "program": "our DFT code", "energy_above_hull_meV_per_atom": 42, "magnetic_order": "none"}, "notes_on_the_results": {"notes": ["At Rh, Pd and Sn, a coarser mesh of k-points may change the gradient by up to a quarter, or by 0.04 × 10²¹ V/m² where it is small."]}, "run_times": {"this_property": ["Our DFT code, r²SCAN single point with electric field gradients, 2 runs (5 atoms): 53 s (1,600 k-points) and 86 s (3,200 k-points) on 4 vCPUs (Intel Xeon)."]}}